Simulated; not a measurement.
{"formula": "LiNbO2", "space_group": "P6_3/mmc", "property": "point defect", "of": {"defect": "interstitial H"}, "method": {"name": "r²SCAN supercell at one k-point, searched from several starting structures in PBEsol, corrected for its size, and set against HSE06's band edges", "program": "VASP 6.6.1, with our DFT code for the band edges and the permittivity, and pydefect 0.10.1 for the correction", "known_error": "Hydrogen's levels were 0.07 eV from measured ones on average in eight semiconductors; formation energies were 0.5 eV off for Schottky and Frenkel pairs, nearly all in halides, and a like calculation of neutral oxygen vacancies was 0.8 eV off."}, "notes": ["Charges from +1 to −1 were calculated, in a supercell of 96 atoms whose images lie 10.1 Å apart. There, at one mean-value k-point, away from Γ, VASP relaxed 13 defect structures with PBEsol, and then, with r²SCAN, the best at each charge that the defect held. A relaxation stops, often at its first step in the second functional, once it is predicted to gain under 4 meV more in the first or 8 meV in the second, and that gain is counted. One that runs out of steps may have up to 50 meV left. The size correction (after Kumagai and Oba) uses a static permittivity of 8.8 to 17.8 by axis.", "H₂ is taken as no richer than at 1000 K and 1 bar, and all else is at 0 K. Steam and hydrogen's other gaseous compounds are counted only as solids at 0 K, so in a crystal that hydrogen reduces easily the true formation energy is higher.", "Only its likeliest places were calculated, so a lower one may have been missed. Only the nearest neighbours are listed, so longer bonds may be left out. In such a compound of Nb, HSE06's gap may be too wide as well as too narrow, and the levels' depths err with it. The edges' error also passes into the formation energies of charged states, and of those with a shallow or localised carrier.", "The remaining notes are on the crystal's structure and ground state.", "The gap in r²SCAN is typically 20 to 30% too narrow, by our tests."], "values": {"host_band_gap_eV": 2.4, "stable_charges": [1, 0, -1], "transition_levels": [{"charges": "+1/0", "above_valence_band_eV": 1.5, "below_conduction_band_eV": 0.9}, {"charges": "0/-1", "above_valence_band_eV": 2.06, "below_conduction_band_eV": 0.35}], "formation_energy_with_fermi_level_at_valence_band_top_eV": {"+1": 1.77, "0": 3.28, "-1": 5.33}, "formation_energy_with_fermi_level_in_mid_gap_eV": 2.97, "growth_for_these_energies": {"favours_the_defect": "most", "chemical_potentials_from_elements_at_0_K_eV": {"H": -0.71}, "in_equilibrium_with": ["H₂ gas at 1000 K and 1 bar"]}, "unpaired_electrons": {"+1": 0, "0": 1, "-1": 0}, "capture_of_a_carrier": {"charge_before": 0, "captures": "hole", "zero_phonon_line_eV": 1.5, "relaxation_energy_eV": 0.39, "mean_phonon_energy_meV": 72, "huang_rhys_factor": 5.4, "classical_barrier_to_nonradiative_capture_eV": 0.8, "emission_peak_if_radiative_eV": 1.12, "emission_width_at_300_K_eV": 0.42}}, "structure": {"cell": {"a": 2.903, "c": 10.436}, "sites": [["Li", "2a", 0, 0, 0], ["Nb", "2c", "1/3", "2/3", 0.25], ["O", "4f", "1/3", "2/3", 0.6232]], "relaxed_in": "r²SCAN", "starting_structure": "a measured one from the Crystallography Open Database"}, "ground_state": {"method": "r²SCAN", "program": "our DFT code", "energy_above_hull_meV_per_atom": 0, "magnetic_order": "none"}, "notes_on_the_results": {"notes": ["Aligned by the mean electrostatic potential, HSE06's valence-band top lies 0.32 eV below r²SCAN's, and its conduction-band bottom 0.29 eV above r²SCAN's, whose gap is 1.79 eV with the supercell's settings. Unless it is said below, a deep level stays put while those edges move, so its depth changes by that edge's shift.", "At a charge of +1, it has 3 Nb at 1.75 Å. At a charge of 0, with one unpaired electron and 60% of the atoms' spin on two Nb, it has 3 Nb at 1.75 Å and 2 O at 2.13 Å. At a charge of −1, it has 3 Li at 1.78 to 1.85 Å, 1 Nb at 1.78 Å and 4 O at 2.00 to 2.07 Å.", "At a charge of 0 the defect can capture a hole from the valence-band top, which frees 1.50 eV. The atoms then move, by 0.9 amu^½ Å in mass-weighted distance, and give 0.39 eV to phonons, so the emission peaks at 1.12 eV. Of that relaxation, 0.14 eV is the correction for the cell's size, mostly for the ions' polarisation beyond it. The motion and its forces are only those within the cell. By the forces that set off that motion, the phonons' mean energy is 72 meV, and so the Huang–Rhys factor is 5.4. That makes the band 0.39 eV wide at half its height in the cold, and 0.42 eV at 300 K. The two states' parabolas cross 0.80 eV up, which is the classical barrier to capture without light. Any error in HSE06's gap passes into these energies. Stiff modes rule the phonons' mean energy, so the Huang–Rhys factor is a lower bound. In our tests in GaN, this method's emission peaks were 0.15 to 0.9 eV too low."]}, "run_times": {"this_property": ["Our DFT code, r²SCAN single point (8 atoms, 192 k-points): 3 s on 4 vCPUs (Intel Xeon).", "Our DFT code, HSE06 single point with band energies (8 atoms, 192 k-points, bands at 2 k-points): 14 s on 16 vCPUs (AMD EPYC).", "Our DFT code, r²SCAN single point with band energies (8 atoms, 300 k-points, bands at 4 k-points): 3 s on 4 vCPUs (Intel Xeon).", "Our DFT code, r²SCAN DFPT Γ-point phonons, permittivity and Born charges with their ground state (8 atoms, 243 k-points, 400-point k-mesh for the field's response in a reduced basis): 27 s on 16 vCPUs (AMD EPYC).", "pydefect, finite-size charge corrections, 15 runs: 2 s each on 4 vCPUs (Intel Xeon), summing to 30 s.", "Its runs, timed or not, include those on the perfect crystal, and any on an element, but not those behind its hull of competing phases."]}}